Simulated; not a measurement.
{"formula": "Cu3SbSe3", "space_group": "Pnma", "property": "the gap in a hybrid made for molecules, with unscreened exchange at long range", "method": {"name": "a long-range corrected hybrid, starting from the crystal as relaxed in r²SCAN", "program": "dft", "settings": {"hybrid": "LC-wPBE"}, "run_in": "LC-ωPBE", "as_run": ["The DFT code calculated the crystal as relaxed in r²SCAN, with no atom moved, in LC-ωPBE, which has no exact exchange at short range and 100% at long range, on PBE."], "in_general": "CAM-B3LYP (Yanai et al., 2004) and LC-ωPBE (Vydrov and Scuseria, 2006) lack a crystal's screening. Spin–orbit coupling and zero-point motion are left out. Allowing for those, in our tests CAM-B3LYP's gaps were 1 to 3 eV too wide in semiconductors and main-group oxides, and LC-ωPBE's 4 to 5, reaching 5 and 7 with partly filled d shells. CAM-B3LYP was within about 1 eV in alkali halides and alkaline-earth fluorides. The DFT code gives the levels and the moments. Our own scripts find the band edges, taking levels between the k-mesh's points from a like hybrid of shorter range."}, "notes": ["The DFT code calculated the crystal as relaxed in r²SCAN, with no atom moved, in LC-ωPBE, which has no exact exchange at short range and 100% at long range, on PBE."], "values": {"band_gap_by_LC-ωPBE_in_eV": 5.51}, "structure": {"cell": {"a": 8.017, "b": 10.604, "c": 6.829}, "sites": [["Cu", "4c", 0.209, 0.25, 0.0532], ["Cu", "8d", 0.1034, 0.0508, 0.2269], ["Sb", "4c", 0.2472, 0.25, 0.6165], ["Se", "4c", 0.0089, 0.25, 0.3555], ["Se", "8d", 0.1576, 0.0598, 0.8449]], "relaxed_in": "r²SCAN", "starting_structure": "a measured one from the Crystallography Open Database"}, "notes_on_the_results": {"notes": ["Band gap (LC-ωPBE): 5.51 eV, indirect, from Γ to a point near k = (0, 0.23, 0.27). At their nearest, the two edges' k-points lie 0.28 Å⁻¹ apart. The least direct gap is 5.74 eV, at a point near k = (0.16, 0, 0). r²SCAN's own gap is 0.73 eV, from Γ to the zone-boundary point k = (0, 0.5, 0.5), and its least direct gap is 0.89 eV. Here k is in the reciprocal axes of the conventional cell."]}, "run_times": {"this_calculation": ["LC-ωPBE single point (28 atoms, 36 k-points): 5.9 min on 32 vCPUs (Intel Xeon).", "The DFT code, double-range-separated hybrid single point with band energies (28 atoms, 36 k-points, bands at 8 k-points): 14 min on 32 vCPUs (Intel Xeon).", "Together these used 10 vCPU-hours."]}}